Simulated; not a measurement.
{"formula": "Y3CoAl3Ge2", "space_group": "P-62m", "property": "Bader charges", "method": {"name": "r²SCAN, with Bader's analysis of the density", "program": "our DFT code", "known_error": "In our tests on over 100 crystals, our DFT code's and VASP's mean charges of an element differed by 0.01 e in the median, and by about 0.3 e at most, in perchlorates, where our DFT code's match a calculation with all the electrons."}, "notes": ["A Bader charge is not an oxidation state: in a salt it's usually smaller, and in an alloy it also counts how the atoms share the space.", "Our own script averages the atoms' charges, and gives any maximum of the density on a bond between two like atoms of a non-metal or metalloid to those atoms.", "Electrons between the atoms, as in an electride, count as an atom's unless the density has a maximum there."], "structure": {"cell": {"a": 6.916, "c": 4.162}, "sites": [["Y", "3f", 0.4024, 0, 0], ["Co", "1a", 0, 0, 0], ["Al", "3g", 0.7746, 0, 0.5], ["Ge", "2d", "1/3", "2/3", 0.5]], "relaxed_in": "r²SCAN", "starting_structure": "a calculated one from the Alexandria database"}, "values": {"mean_charges_e": {"Y": 1.57, "Co": -2.5, "Al": 0.75, "Ge": -2.23}, "mean_basin_volumes_Å3": {"Y": 15.6, "Co": 24.8, "Al": 13.7, "Ge": 29.8}}, "ground_state": {"method": "r²SCAN", "program": "our DFT code", "energy_above_hull_meV_per_atom": 0, "magnetic_order": "none"}, "run_times": {"this_property": ["Our DFT code, r²SCAN single point with Bader charges (9 atoms, 588 k-points): 34 s on 4 vCPUs (AMD EPYC)."]}}